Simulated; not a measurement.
{"formula": "CaZnSi3O8", "space_group": "P-1", "property": "Seebeck coefficient against doping and temperature", "of": {"carriers": "holes"}, "method": {"name": "Boltzmann equation at a constant relaxation time, on HSE06's bands with spin–orbit coupling, as our own script fitted them to its levels and r²SCAN's", "program": "The DFT code and BoltzTraP2 26.3.1", "known_error": "In our only tests with gaps over 1 eV in r²SCAN, on three oxides and TiCoSb, whose gaps reach 2.2 eV, it fell short of all 14 measured coefficients, typically by a third."}, "notes": ["BoltzTraP2 interpolated the bands from 218 k-points that symmetry leaves distinct, and misses further points near the edges by about 1 meV.", "Each mass is that of one parabolic band with as many holes and the same conductivity or Seebeck coefficient.", "While one sign of carrier conducts, the coefficient depends on how the relaxation time changes with energy, and not on its length. The second set of values has scattering in proportion to the density of states, which in doped crystals missed measurements by more, nearly always falling short, and sometimes had the wrong sign.", "Doping only moves the Fermi level in the static crystal's bands, which is crude at 10²¹ per cm³. Phonon drag and polarons are left out, and whether the crystal can be so doped or so heated isn't calculated.", "The remaining notes are on the crystal's structure and ground state.", "The gap in r²SCAN is typically 20 to 30% too narrow, by our tests."], "caution": "Some of these results are doubtful; see the notes after them.", "structure": {"cell": {"a": 7.214, "b": 8.117, "c": 7.963, "alpha": 53.88, "beta": 73.66, "gamma": 63.74}, "sites": [["Ca", "2i", 0.1484, 0.2241, 0.0454], ["Zn", "2i", 0.2057, 0.6754, 0.6367], ["Si", "2i", 0.2483, 0.3336, 0.3399], ["Si", "2i", 0.3084, 0.9181, 0.7771], ["Si", "2i", 0.3687, 0.7246, 0.2213], ["O", "2i", 0.0492, 0.4038, 0.2271], ["O", "2i", 0.175, 0.791, 0.8045], ["O", "2i", 0.2315, 0.1714, 0.589], ["O", "2i", 0.2656, 0.8446, 0.3468], ["O", "2i", 0.2738, 0.5418, 0.2985], ["O", "2i", 0.2826, 0.9293, 0.9825], ["O", "2i", 0.3845, 0.3696, 0.7913], ["O", "2i", 0.4448, 0.2026, 0.2489]], "relaxed_in": "r²SCAN", "starting_structure": "a measured one from the Crystallography Open Database"}, "values": {"net_doping_per_cm3": [1e+18, 1e+19, 1e+20, 1e+21], "seebeck_coefficient_microvolt_per_K": {"300 K": [724, 526, 328, 138], "600 K": [778, 580, 382, 182], "900 K": [799, 600, 402, 200]}, "seebeck_coefficient_with_scattering_by_density_of_states_microvolt_per_K": {"300 K": [687, 489, 291, 103], "600 K": [753, 554, 356, 160], "900 K": [783, 585, 386, 187]}, "seebeck_coefficient_by_axis_microvolt_per_K": {"best conducting": {"300 K": [732, 533, 336, 145], "600 K": [783, 585, 386, 186], "900 K": [801, 603, 404, 202]}, "second": {"300 K": [689, 490, 292, 96], "600 K": [744, 546, 347, 148], "900 K": [775, 577, 378, 179]}, "third": {"300 K": [784, 586, 388, 192], "600 K": [814, 615, 416, 212], "900 K": [827, 629, 430, 227]}}, "conductivity_over_relaxation_time_1e18_per_ohm_m_s": {"300 K": [0.0051, 0.051, 0.5, 4.5], "600 K": [0.0036, 0.036, 0.35, 3.2], "900 K": [0.0026, 0.026, 0.26, 2.4]}, "conductivity_over_relaxation_time_by_axis_1e18_per_ohm_m_s": {"best conducting": {"300 K": [0.012, 0.12, 1.1, 10], "600 K": [0.0085, 0.085, 0.84, 7.7], "900 K": [0.0064, 0.064, 0.63, 5.8]}, "second": {"300 K": [0.0034, 0.033, 0.32, 2.4], "600 K": [0.0017, 0.017, 0.17, 1.4], "900 K": [0.0011, 0.011, 0.11, 0.95]}, "third": {"300 K": [0.00048, 0.0048, 0.049, 0.55], "600 K": [0.0005, 0.005, 0.05, 0.5], "900 K": [0.00042, 0.0042, 0.042, 0.41]}}, "fermi_level_below_the_valence_band_top_eV": {"300 K": [-0.17, -0.11, -0.04, 0.03], "600 K": [-0.38, -0.26, -0.14, -0.01], "900 K": [-0.61, -0.43, -0.25, -0.06]}, "conductivity_mass_in_electron_masses": {"300 K": [5.5, 5.5, 5.6, 6.3], "600 K": [7.9, 7.9, 8.0, 8.8], "900 K": [11, 11, 11, 12]}, "seebeck_mass_in_electron_masses": {"300 K": [6.0, 6.0, 5.9, 5.5], "600 K": [4.5, 4.5, 4.5, 4.1], "900 K": [3.5, 3.5, 3.5, 3.2]}, "highest_power_factor_over_relaxation_time_1e10_W_per_m_K2_s": {"300 K": 9.0, "600 K": 11, "900 K": 9.6}, "doping_at_that_power_factor_per_cm3": {"300 K": 6e+20, "600 K": 9e+20, "900 K": 1e+21}, "seebeck_coefficient_at_that_power_factor_microvolt_per_K": {"300 K": 174, "600 K": 196, "900 K": 200}, "gap_of_these_bands_eV": 6.08}, "ground_state": {"method": "r²SCAN", "program": "dft", "energy_above_hull_meV_per_atom": 4, "magnetic_order": "none"}, "notes_on_the_results": {"notes": ["The holes are so heavy that they may hop rather than move in bands, which the calculation assumes.", "The bands are r²SCAN's, corrected by a fit to HSE06's own levels at 40 k-points. Near the edges the fit misses a point that is left out of it by about 2 meV, on average.", "The bands have a gap of 6.08 eV, against a gap of 4.83 eV in r²SCAN with spin–orbit coupling.", "Within 0.3 eV of their top, the valence bands have maxima at Γ (one valley) and at the zone-boundary point k = (0, 0, 0.5) (one valley, 0.07 eV lower). Here k is in the reciprocal axes of the conventional cell. Valleys with a barrier of under 15 meV between them count as one.", "The values without an axis are for grains of all orientations side by side. In so low a symmetry the axes are the conductivity's principal ones, which are found anew at each doping and temperature. It can conduct under 5% as well along the third as it does at best, so the coefficient there is of little use.", "The highest power factor is sought among the dopings of 10¹⁷ to 10²¹ per cm³ that give the coefficient the carriers' own sign, and leave the Fermi level within 0.5 eV of the gap. At 900 K it is still rising at one of those limits.", "The remaining notes are on the crystal's structure and ground state.", "The crystal's relaxation began in space group P-1 with 52 atoms in the primitive cell, and ended within 0.03 Å of a smaller cell in that group."]}, "run_times": {"this_property": ["r²SCAN+SOC single point with band energies, 6 runs (26 atoms, 36 k-points): from 19 s (bands at 13 k-points) to 78 s (bands at 51 k-points) on 16 vCPUs, summing to 5.0 min.", "Gaussian-process model of a hybrid's correction to the bands, 3 runs: 1 to 2 s each on 4 vCPUs (AMD EPYC), summing to 5 s.", "HSE06+SOC single point with band energies, 4 runs (26 atoms, 18 k-points, light settings): from 57 s (bands at 6 k-points) to 2.2 min (bands at 9 k-points) on 32 vCPUs, summing to 5.4 min.", "BoltzTraP2, band interpolation and Boltzmann transport (26 atoms, 12 bands, 218 irreducible k-points): 6 s on 4 vCPUs (AMD EPYC).", "BoltzTraP2, band interpolation and search for valleys (26 atoms, 12 bands, 218 irreducible k-points): 3 s on 4 vCPUs (AMD EPYC).", "Together these used 4.2 vCPU-hours."]}}